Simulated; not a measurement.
{"formula": "Li3NiCoMnO6", "space_group": "C2", "property": "the optical frequencies, with the atoms that move in each", "method": {"name": "lattice dynamics at Γ, starting from the crystal as relaxed in MS2", "program": "VASP 6.6.1", "run_in": "MS2", "as_run": ["VASP calculated the vibrations at Γ from displacements in MS2, for the relaxed crystal, in its magnetic order."], "in_general": "The harmonic frequencies at the zone centre of the primitive cell are calculated in the ground state's own method and magnetic order, for a metal or an insulator. They leave out the longitudinal shift, anharmonicity and the rest of the zone, so they can't show that a crystal is stable. Against 15 or more crystals' measurements, r²SCAN's and HSE06's highest frequency was typically 2 or 3% off, more if soft. Our DFT code gives the force constants, or VASP the forces on displaced atoms, from which our own scripts take them. The scripts impose the crystal's symmetry and the acoustic sum rule, and find the modes.", "caveats": ["The real crystal has Ni, Co and Mn mixed on one site. This is an ordered model of it."]}, "notes": ["VASP calculated the vibrations at Γ from displacements in MS2, for the relaxed crystal, in its magnetic order."], "values": {"lowest_optical_vibration_at_Γ_in_cm⁻¹": 187, "highest_vibration_at_Γ_without_the_longitudinal_shift_in_cm⁻¹": 614}, "structure": {"cell": {"a": 4.937, "b": 8.549, "c": 4.991, "beta": 109.39}, "sites": [["Li", "2a", 0, 0, 0], ["Li", "2a", 0, 0.3313, 0], ["Li", "2a", 0, 0.6698, 0], ["Ni", "2b", 0, 0.1663, 0.5], ["Co", "2b", 0, 0.833, 0.5], ["Mn", "2b", 0, 0.4995, 0.5], ["O", "4c", 0.2235, 0.6647, 0.7275], ["O", "4c", 0.2463, 0.4907, 0.276], ["O", "4c", 0.2492, 0.3434, 0.7249]], "relaxed_in": "MS2", "starting_structure": "a calculated one from the Materials Project"}, "notes_on_the_results": {"notes": ["Optical vibrations at Γ in cm⁻¹, each with the element that has the largest share of its kinetic energy: 187 (58% Ni), 208 (83% Li), 227 (92% Li), 257 (31% Li), 270 (67% Ni), 278 (64% Ni), 312 (65% Li), 321 (46% Li), 333 (35% Li), 340 (72% Li), 351 (80% Li), 378 (66% Li), 381 (62% Li), 398 (63% O), 402 (66% O), 410 (63% Li), 412 (77% O), 433 (49% Li), 456 (86% O), 461 (82% O), 472 (80% O), 483 (92% O), 488 (88% O), 505 (65% O), 506 (73% O), 515 (95% O), 519 (98% O), 528 (97% O), 542 (77% O), 544 (81% O), 573 (99% O), 580 (43% O), 614 (100% O). In a polar crystal these are the transverse frequencies.", "Each element's frequency in cm⁻¹, if one of its atoms moved in every primitive cell, all in step, with the other atoms held, as a root mean square over sites and directions: Li 346, Ni 257, Co 365, Mn 356 and O 474. The root mean square of all the frequencies at Γ, with the three acoustic ones as zero, is 412 cm⁻¹."]}, "run_times": {"this_calculation": ["VASP, MS2 forces in one displaced cell for Γ phonons, 54 runs (12 atoms, 160 k-points, spin-polarised): 4.3 to 21 min each on 16 vCPUs, summing to 7.7 h."]}}